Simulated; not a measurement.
{"material": "amorphous Ti₁O₁.₇₁N₀.₁₉ on GaN", "family": "amorphous insulators on GaN and silicon carbide", "design": {"channel": "GaN", "host": "Ti", "guest": null, "share": 0.3, "nitrogen": 0.1}, "what": "one periodic stack of amorphous Ti₁O₁.₇₁N₀.₁₉ and GaN(0001), with two interfaces", "formula": "Ga120Ti38H18N128O73", "method": "Quenched from the melt with the learned potential PET-MAD, and partly relaxed in r²SCAN with the channel's inner planes held. The barriers use this stack's line-up, HSE06 edges for the channel, and dielectric-dependent PBE0 edges for the vibrating glass. The channel is two mirrored halves, whose backs are capped with hydrogen and face each other across a gap.", "check_against_measurements": {"summary": "Barriers for holes were compared with 18 photoemission values from three groups, mostly of simple oxides on GaN. A change of insulator within one group's values was 0.63 eV off, against 1.03 eV for predicting no change, but among the metal oxides alone it was hardly better than predicting no change. Barriers for electrons failed the same check (1.6 eV off, no better than no change), and oxynitrides, the interface's own dipole and the other properties are unchecked.", "properties": {"barrier for holes": {"bar": "missed, with an error in a change of 0.63 eV, where 0.5 was allowed and predicting no change gives 1.03", "least_change_taken_as_resolved": "0.65 eV"}}, "failed": {"barrier for electrons": "an error in a change of 1.63 eV, against a bar of 0.50 and 1.60 for predicting no change"}}, "known_limit": "Against 12 measured cases on GaN and SiC, ten of this method's conduction edges were within about 0.8 eV, as often high as low. MgO's was about 3 eV too low, and that of an oxide of Al and Ti 1.5 eV too high. So a change in the barrier for electrons between insulators was no better than predicting none.", "caveats": ["By our own rule, a cell is partly crystallised if its cations' strongest Bragg peak is over half a perfect crystal's. Glassy ones have 0.15 to 0.4 of it, and some lie between.", "The hybrid's gaps of these glasses can miss those of real films by about 2 eV either way. Silica's is 9.9 eV against a measured 8.9 (Afanas'ev and Stesmans, 2000), and MgO's barriers on GaN are 2.3 eV for holes and 0.1 for electrons, against a measured 1.2 and 2.8 (Supardan and colleagues, 2019)."], "against_photoemission": "This very pair wasn't compared. In the check's TiO₂ on GaN, the insulator's conduction edge over the channel's valence edge is 0.53 eV above one group's measured value, and the barrier for holes is 0.34 eV above one group's measured value. Nitrogen moves the valence edge, and this design may miss by another amount.", "quench_ps": 14.1, "partly_crystallised": false, "strongest_bragg_peak_of_the_cations": 0.439, "barriers_ev": {"electrons": 0.08, "holes": 0.68}, "r2scan_gap_at_one_k_point_ev": 2.261, "largest_force_left_ev_angstrom": 0.059, "structure_from_learned_potential": {"lattice_angstrom": [[9.567, 5.524, 0.0], [-9.567, 5.524, 0.0], [0.0, 0.0, 45.543]], "sites_fractional": [["Ga", 0.9934, 0.5, 0.6181], ["Ga", 0.1634, 0.8364, 0.6161], ["Ga", 0.9991, 0.0023, 0.6147], ["Ga", 0.1616, 0.3335, 0.6172], ["Ga", 0.3334, 0.6691, 0.6165], ["Ga", 0.3317, 0.1697, 0.6134], ["Ga", 0.5006, 0.4995, 0.6165], ["Ga", 0.6649, 0.8357, 0.6157], ["Ga", 0.499, 0.0008, 0.6157], ["Ga", 0.6626, 0.3319, 0.6143], ["Ga", 0.833, 0.6684, 0.6159], ["Ga", 0.8306, 0.1691, 0.615], ["N", 0.1639, 0.6674, 0.6036], ["N", 0.3331, 0.0015, 0.6022], ["N", 0.1631, 0.1692, 0.6011], ["N", 0.3314, 0.4996, 0.6037], ["N", 0.4987, 0.8348, 0.6013], ["N", 0.4979, 0.3349, 0.6002], ["N", 0.6659, 0.6692, 0.6027], ["N", 0.8315, 0.0017, 0.6018], ["N", 0.6637, 0.1649, 0.6007], ["N", 0.8297, 0.5007, 0.6017], ["N", 0.9968, 0.8349, 0.6011], ["N", 0.9986, 0.3367, 0.6021], ["Ga", 0.166, 0.6663, 0.56], ["Ga", 0.3336, 0.9999, 0.5591], ["Ga", 0.1658, 0.1673, 0.5587], ["Ga", 0.333, 0.4995, 0.5599], ["Ga", 0.5001, 0.8337, 0.5589], ["Ga", 0.5002, 0.334, 0.5583], ["Ga", 0.6668, 0.6669, 0.5594], ["Ga", 0.833, 0.0002, 0.559], ["Ga", 0.6663, 0.1661, 0.5586], ["Ga", 0.8333, 0.5001, 0.5592], ["Ga", 0.9995, 0.8335, 0.5587], ["Ga", 0.0001, 0.334, 0.5594], ["N", 0.0, 0.5, 0.545], ["N", 0.1667, 0.8333, 0.545], ["N", 0.0, 0.0, 0.545], ["N", 0.1667, 0.3333, 0.545], ["N", 0.3333, 0.6667, 0.545], ["N", 0.3333, 0.1667, 0.545], ["N", 0.5, 0.5, 0.545], ["N", 0.6667, 0.8333, 0.545], ["N", 0.5, 0.0, 0.545], ["N", 0.6667, 0.3333, 0.545], ["N", 0.8333, 0.6667, 0.545], ["N", 0.8333, 0.1667, 0.545], ["Ga", 0.0, 0.5, 0.502], ["Ga", 0.1667, 0.8333, 0.502], ["Ga", 0.0, 0.0, 0.502], ["Ga", 0.1667, 0.3333, 0.502], ["Ga", 0.3333, 0.6667, 0.502], ["Ga", 0.3333, 0.1667, 0.502], ["Ga", 0.5, 0.5, 0.502], ["Ga", 0.6667, 0.8333, 0.502], ["Ga", 0.5, 0.0, 0.502], ["Ga", 0.6667, 0.3333, 0.502], ["Ga", 0.8333, 0.6667, 0.502], ["Ga", 0.8333, 0.1667, 0.502], ["N", 0.1667, 0.6667, 0.488], ["N", 0.3333, 1.0, 0.488], ["N", 0.1667, 0.1667, 0.488], ["N", 0.3333, 0.5, 0.488], ["N", 0.5, 0.8333, 0.488], ["N", 0.5, 0.3333, 0.488], ["N", 0.6667, 0.6667, 0.488], ["N", 0.8333, 1.0, 0.488], ["N", 0.6667, 0.1667, 0.488], ["N", 0.8333, 0.5, 0.488], ["N", 0.0, 0.8333, 0.488], ["N", 1.0, 0.3333, 0.488], ["Ga", 0.1667, 0.6667, 0.445], ["Ga", 0.3333, 1.0, 0.445], ["Ga", 0.1667, 0.1667, 0.445], ["Ga", 0.3333, 0.5, 0.445], ["Ga", 0.5, 0.8333, 0.445], ["Ga", 0.5, 0.3333, 0.445], ["Ga", 0.6667, 0.6667, 0.445], ["Ga", 0.8333, 1.0, 0.445], ["Ga", 0.6667, 0.1667, 0.445], ["Ga", 0.8333, 0.5, 0.445], ["Ga", 0.0, 0.8333, 0.445], ["Ga", 1.0, 0.3333, 0.445], ["N", 0.0, 0.5, 0.4309], ["N", 0.1667, 0.8333, 0.4309], ["N", 0.0, 0.0, 0.4309], ["N", 0.1667, 0.3333, 0.4309], ["N", 0.3333, 0.6667, 0.4309], ["N", 0.3333, 0.1667, 0.4309], ["N", 0.5, 0.5, 0.4309], ["N", 0.6667, 0.8333, 0.4309], ["N", 0.5, 0.0, 0.4309], ["N", 0.6667, 0.3333, 0.4309], ["N", 0.8333, 0.6667, 0.4309], ["N", 0.8333, 0.1667, 0.4309], ["Ga", 0.0, 0.5, 0.388], ["Ga", 0.1667, 0.8333, 0.388], ["Ga", 0.0, 0.0, 0.388], ["Ga", 0.1667, 0.3333, 0.388], ["Ga", 0.3333, 0.6667, 0.388], ["Ga", 0.3333, 0.1667, 0.388], ["Ga", 0.5, 0.5, 0.388], ["Ga", 0.6667, 0.8333, 0.388], ["Ga", 0.5, 0.0, 0.388], ["Ga", 0.6667, 0.3333, 0.388], ["Ga", 0.8333, 0.6667, 0.388], ["Ga", 0.8333, 0.1667, 0.388], ["N", 0.1667, 0.6667, 0.3739], ["N", 0.3333, 1.0, 0.3739], ["N", 0.1667, 0.1667, 0.3739], ["N", 0.3333, 0.5, 0.3739], ["N", 0.5, 0.8333, 0.3739], ["N", 0.5, 0.3333, 0.3739], ["N", 0.6667, 0.6667, 0.3739], ["N", 0.8333, 1.0, 0.3739], ["N", 0.6667, 0.1667, 0.3739], ["N", 0.8333, 0.5, 0.3739], ["N", 0.0, 0.8333, 0.3739], ["N", 1.0, 0.3333, 0.3739], ["H", 0.3333, 1.0, 0.3515], ["H", 0.1667, 0.1667, 0.3515], ["H", 0.3333, 0.5, 0.3515], ["H", 0.5, 0.8333, 0.3515], ["H", 0.6667, 0.6667, 0.3515], ["H", 0.6667, 0.1667, 0.3515], ["H", 0.8333, 0.5, 0.3515], ["H", 0.0, 0.8333, 0.3515], ["H", 1.0, 0.3333, 0.3515], ["Ga", 0.9962, 0.5, 0.0007], ["Ga", 0.162, 0.8327, 0.9977], ["Ga", 0.9949, 0.9978, 0.999], ["Ga", 0.1635, 0.3357, 0.0001], ["Ga", 0.3309, 0.6684, 0.9993], ["Ga", 0.3325, 0.17, 0.9993], ["Ga", 0.4957, 0.5004, 0.0014], ["Ga", 0.6633, 0.8327, 0.9999], ["Ga", 0.4987, 0.9978, 0.9994], ["Ga", 0.6623, 0.3328, 0.002], ["Ga", 0.8314, 0.6673, 0.0006], ["Ga", 0.8323, 0.1689, 0.0018], ["N", 0.1636, 0.6684, 0.0136], ["N", 0.3304, 0.9997, 0.0121], ["N", 0.1624, 0.1665, 0.0127], ["N", 0.3295, 0.5011, 0.0144], ["N", 0.4973, 0.8322, 0.0148], ["N", 0.4971, 0.3348, 0.0151], ["N", 0.665, 0.6666, 0.0143], ["N", 0.8304, 0.0002, 0.0145], ["N", 0.6633, 0.1659, 0.014], ["N", 0.8298, 0.5004, 0.015], ["N", 0.9987, 0.8336, 0.0138], ["N", 0.9982, 0.3346, 0.0152], ["Ga", 0.1666, 0.6673, 0.0565], ["Ga", 0.3327, 0.9995, 0.0559], ["Ga", 0.1659, 0.1666, 0.0563], ["Ga", 0.3327, 0.5005, 0.057], ["Ga", 0.4998, 0.833, 0.0569], ["Ga", 0.4995, 0.3336, 0.0574], ["Ga", 0.6668, 0.6668, 0.057], ["Ga", 0.8331, 0.9996, 0.057], ["Ga", 0.6661, 0.1661, 0.0571], ["Ga", 0.8333, 0.5004, 0.0573], ["Ga", 0.0003, 0.8333, 0.0566], ["Ga", 0.0002, 0.3338, 0.0575], ["N", 0.0, 0.5, 0.0711], ["N", 0.1667, 0.8333, 0.0711], ["N", 0.0, 0.0, 0.0711], ["N", 0.1667, 0.3333, 0.0711], ["N", 0.3333, 0.6667, 0.0711], ["N", 0.3333, 0.1667, 0.0711], ["N", 0.5, 0.5, 0.0711], ["N", 0.6667, 0.8333, 0.0711], ["N", 0.5, 0.0, 0.0711], ["N", 0.6667, 0.3333, 0.0711], ["N", 0.8333, 0.6667, 0.0711], ["N", 0.8333, 0.1667, 0.0711], ["Ga", 0.0, 0.5, 0.1141], ["Ga", 0.1667, 0.8333, 0.1141], ["Ga", 0.0, 0.0, 0.1141], ["Ga", 0.1667, 0.3333, 0.1141], ["Ga", 0.3333, 0.6667, 0.1141], ["Ga", 0.3333, 0.1667, 0.1141], ["Ga", 0.5, 0.5, 0.1141], ["Ga", 0.6667, 0.8333, 0.1141], ["Ga", 0.5, 0.0, 0.1141], ["Ga", 0.6667, 0.3333, 0.1141], ["Ga", 0.8333, 0.6667, 0.1141], ["Ga", 0.8333, 0.1667, 0.1141], ["N", 0.1667, 0.6667, 0.1281], ["N", 0.3333, 1.0, 0.1281], ["N", 0.1667, 0.1667, 0.1281], ["N", 0.3333, 0.5, 0.1281], ["N", 0.5, 0.8333, 0.1281], ["N", 0.5, 0.3333, 0.1281], ["N", 0.6667, 0.6667, 0.1281], ["N", 0.8333, 1.0, 0.1281], ["N", 0.6667, 0.1667, 0.1281], ["N", 0.8333, 0.5, 0.1281], ["N", 0.0, 0.8333, 0.1281], ["N", 1.0, 0.3333, 0.1281], ["Ga", 0.1667, 0.6667, 0.1711], ["Ga", 0.3333, 1.0, 0.1711], ["Ga", 0.1667, 0.1667, 0.1711], ["Ga", 0.3333, 0.5, 0.1711], ["Ga", 0.5, 0.8333, 0.1711], ["Ga", 0.5, 0.3333, 0.1711], ["Ga", 0.6667, 0.6667, 0.1711], ["Ga", 0.8333, 1.0, 0.1711], ["Ga", 0.6667, 0.1667, 0.1711], ["Ga", 0.8333, 0.5, 0.1711], ["Ga", 0.0, 0.8333, 0.1711], ["Ga", 1.0, 0.3333, 0.1711], ["N", 0.0, 0.5, 0.1851], ["N", 0.1667, 0.8333, 0.1851], ["N", 0.0, 0.0, 0.1851], ["N", 0.1667, 0.3333, 0.1851], ["N", 0.3333, 0.6667, 0.1851], ["N", 0.3333, 0.1667, 0.1851], ["N", 0.5, 0.5, 0.1851], ["N", 0.6667, 0.8333, 0.1851], ["N", 0.5, 0.0, 0.1851], ["N", 0.6667, 0.3333, 0.1851], ["N", 0.8333, 0.6667, 0.1851], ["N", 0.8333, 0.1667, 0.1851], ["Ga", 0.0, 0.5, 0.2281], ["Ga", 0.1667, 0.8333, 0.2281], ["Ga", 0.0, 0.0, 0.2281], ["Ga", 0.1667, 0.3333, 0.2281], ["Ga", 0.3333, 0.6667, 0.2281], ["Ga", 0.3333, 0.1667, 0.2281], ["Ga", 0.5, 0.5, 0.2281], ["Ga", 0.6667, 0.8333, 0.2281], ["Ga", 0.5, 0.0, 0.2281], ["Ga", 0.6667, 0.3333, 0.2281], ["Ga", 0.8333, 0.6667, 0.2281], ["Ga", 0.8333, 0.1667, 0.2281], ["N", 0.1667, 0.6667, 0.2422], ["N", 0.3333, 1.0, 0.2422], ["N", 0.1667, 0.1667, 0.2422], ["N", 0.3333, 0.5, 0.2422], ["N", 0.5, 0.8333, 0.2422], ["N", 0.5, 0.3333, 0.2422], ["N", 0.6667, 0.6667, 0.2422], ["N", 0.8333, 1.0, 0.2422], ["N", 0.6667, 0.1667, 0.2422], ["N", 0.8333, 0.5, 0.2422], ["N", 0.0, 0.8333, 0.2422], ["N", 1.0, 0.3333, 0.2422], ["H", 0.3333, 1.0, 0.2646], ["H", 0.1667, 0.1667, 0.2646], ["H", 0.3333, 0.5, 0.2646], ["H", 0.5, 0.8333, 0.2646], ["H", 0.6667, 0.6667, 0.2646], ["H", 0.6667, 0.1667, 0.2646], ["H", 0.8333, 0.5, 0.2646], ["H", 0.0, 0.8333, 0.2646], ["H", 1.0, 0.3333, 0.2646], ["O", 0.53, 0.4871, 0.6558], ["O", 0.4321, 0.778, 0.7145], ["O", 0.9609, 0.1612, 0.7025], ["Ti", 0.3526, 0.7169, 0.7497], ["O", 0.4378, 0.1972, 0.9037], ["N", 0.9668, 0.4784, 0.9597], ["Ti", 0.1925, 0.3296, 0.7693], ["Ti", 0.9973, 0.3596, 0.9377], ["O", 0.2742, 0.9902, 0.7458], ["Ti", 0.8177, 0.1276, 0.7337], ["O", 0.0098, 0.7186, 0.7041], ["N", 0.9655, 0.9661, 0.9579], ["Ti", 0.8351, 0.0142, 0.9417], ["Ti", 0.0345, 0.8739, 0.6819], ["N", 0.3307, 0.6837, 0.9576], ["O", 0.6892, 0.0091, 0.7026], ["O", 0.4774, 0.122, 0.802], ["Ti", 0.6372, 0.6603, 0.9366], ["Ti", 0.5066, 0.8353, 0.6773], ["Ti", 0.1963, 0.7016, 0.9328], ["N", 0.6287, 0.2908, 0.6544], ["O", 0.8023, 0.7946, 0.9114], ["O", 0.0331, 0.517, 0.8508], ["Ti", 0.2838, 0.3312, 0.8369], ["O", 0.1762, 0.8267, 0.7974], ["Ti", 0.7387, 0.8731, 0.8828], ["O", 0.5152, 0.9802, 0.9595], ["N", 0.6647, 0.8303, 0.9583], ["O", 0.3763, 0.7012, 0.6558], ["O", 0.3374, 0.3749, 0.9147], ["O", 0.6831, 0.9597, 0.9093], ["Ti", 0.7939, 0.4803, 0.941], ["O", 0.2311, 0.1771, 0.863], ["Ti", 0.6804, 0.3137, 0.7354], ["O", 0.8638, 0.6783, 0.6565], ["O", 0.0808, 0.4955, 0.796], ["O", 0.8997, 0.996, 0.8645], ["O", 0.0123, 0.2952, 0.7564], ["O", 0.8192, 0.1705, 0.6558], ["O", 0.7003, 0.3467, 0.8098], ["O", 0.1621, 0.0421, 0.7004], ["O", 0.5463, 0.9551, 0.8261], ["O", 0.4973, 0.6627, 0.9158], ["O", 0.3568, 0.2092, 0.9603], ["Ti", 0.5105, 0.5646, 0.7761], ["Ti", 0.4997, 0.8452, 0.9362], ["Ti", 0.8369, 0.9932, 0.6807], ["O", 0.8427, 0.2179, 0.8296], ["O", 0.8127, 0.9855, 0.7543], ["O", 0.9347, 0.6368, 0.8109], ["Ti", 0.8828, 0.5668, 0.6829], ["O", 0.4057, 0.8519, 0.7741], ["Ti", 0.0568, 0.1172, 0.8844], ["O", 0.3209, 0.9855, 0.8474], ["O", 0.8579, 0.1743, 0.9608], ["O", 0.1605, 0.3728, 0.9597], ["O", 0.2942, 0.7321, 0.831], ["O", 0.4501, 0.3098, 0.8384], ["O", 0.8248, 0.6549, 0.9589], ["O", 0.0698, 0.4574, 0.7116], ["Ti", 0.3726, 0.9278, 0.8138], ["Ti", 0.0207, 0.3434, 0.8319], ["O", 0.7009, 0.466, 0.7023], ["O", 0.1323, 0.3172, 0.6588], ["Ti", 0.8153, 0.8284, 0.7418], ["O", 0.3175, 0.2005, 0.6528], ["O", 0.3581, 0.3058, 0.7027], ["O", 0.6692, 0.855, 0.6568], ["O", 0.2182, 0.2041, 0.7515], ["Ti", 0.7646, 0.5244, 0.8236], ["O", 0.7036, 0.1788, 0.7537], ["Ti", 0.5136, 0.3065, 0.7969], ["O", 0.3714, 0.3719, 0.7937], ["Ti", 0.6489, 0.1655, 0.6774], ["O", 0.0982, 0.3001, 0.8615], ["N", 0.8553, 0.8637, 0.7026], ["O", 0.6566, 0.3421, 0.9611], ["O", 0.8593, 0.4611, 0.7487], ["N", 0.9655, 0.4805, 0.6592], ["O", 0.1367, 0.818, 0.9559], ["Ti", 0.9311, 0.5317, 0.8828], ["O", 0.9972, 0.0149, 0.6559], ["O", 0.1586, 0.5121, 0.9156], ["O", 0.6294, 0.5298, 0.8012], ["O", 0.5912, 0.1855, 0.8588], ["O", 0.9748, 0.1628, 0.9143], ["Ti", 0.9971, 0.8512, 0.9325], ["O", 0.4854, 0.5117, 0.9604], ["Ti", 0.0241, 0.4718, 0.7493], ["Ti", 0.9826, 0.3416, 0.6801], ["O", 0.8575, 0.3896, 0.9096], ["O", 0.3543, 0.5172, 0.8443], ["O", 0.3217, 0.5235, 0.7577], ["O", 0.1481, 0.8705, 0.6545], ["O", 0.5246, 0.1882, 0.7061], ["Ti", 0.1042, 0.6419, 0.8169], ["O", 0.6377, 0.6679, 0.7488], ["O", 0.6032, 0.7657, 0.8574], ["O", 0.0815, 0.9802, 0.9045], ["O", 0.3402, 0.8169, 0.9116], ["N", 0.5155, 0.302, 0.7552], ["Ti", 0.1976, 0.1988, 0.6789], ["O", 0.0086, 0.6725, 0.9093], ["O", 0.1609, 0.6727, 0.7493], ["O", 0.8006, 0.2824, 0.7037], ["O", 0.6499, 0.4949, 0.9199], ["O", 0.5105, 0.9905, 0.6578], ["O", 0.5054, 0.6951, 0.7979], ["Ti", 0.4044, 0.1572, 0.865], ["Ti", 0.537, 0.363, 0.6792], ["Ti", 0.3539, 0.175, 0.7325], ["O", 0.9663, 0.8237, 0.758], ["Ti", 0.3134, 0.5036, 0.9336], ["O", 0.7926, 0.5389, 0.8634], ["Ti", 0.649, 0.1522, 0.8263], ["Ti", 0.4605, 0.3226, 0.9318], ["O", 0.131, 0.2846, 0.8089], ["Ti", 0.4489, 0.7022, 0.8348], ["Ti", 0.1319, 0.8292, 0.7581]]}, "structure_after_r2scan": {"lattice_angstrom": [[9.567, 5.524, 0.0], [-9.567, 5.524, 0.0], [0.0, 0.0, 45.543]], "sites_fractional": [["Ga", 0.9962, 0.4976, 0.6181], ["Ga", 0.1665, 0.835, 0.6159], ["Ga", 0.001, 0.9997, 0.6147], ["Ga", 0.1644, 0.3312, 0.6174], ["Ga", 0.3359, 0.6674, 0.6165], ["Ga", 0.3339, 0.168, 0.6135], ["Ga", 0.5037, 0.498, 0.6168], ["Ga", 0.6678, 0.8337, 0.6156], ["Ga", 0.5015, 0.9987, 0.6158], ["Ga", 0.6645, 0.3296, 0.6146], ["Ga", 0.8361, 0.6667, 0.6159], ["Ga", 0.8331, 0.1672, 0.6151], ["N", 0.1666, 0.6658, 0.6036], ["N", 0.3362, 0.0006, 0.6022], ["N", 0.1652, 0.1674, 0.6013], ["N", 0.3342, 0.4979, 0.6038], ["N", 0.5015, 0.8332, 0.6014], ["N", 0.5003, 0.3335, 0.6004], ["N", 0.6687, 0.6674, 0.6027], ["N", 0.834, 0.0001, 0.6018], ["N", 0.666, 0.1631, 0.6008], ["N", 0.8321, 0.4989, 0.6019], ["N", 0.9998, 0.8334, 0.6011], ["N", 0.0013, 0.3344, 0.6022], ["Ga", 0.1663, 0.6661, 0.5599], ["Ga", 0.3341, 0.9999, 0.5591], ["Ga", 0.1661, 0.1672, 0.5588], ["Ga", 0.3334, 0.4993, 0.56], ["Ga", 0.5003, 0.8336, 0.5589], ["Ga", 0.5005, 0.3339, 0.5584], ["Ga", 0.6671, 0.6667, 0.5595], ["Ga", 0.8333, 0.0001, 0.559], ["Ga", 0.6664, 0.166, 0.5586], ["Ga", 0.8336, 0.5, 0.5592], ["Ga", 0.9998, 0.8332, 0.5587], ["Ga", 0.0005, 0.3339, 0.5594], ["N", 0.0, 0.5, 0.545], ["N", 0.1667, 0.8333, 0.545], ["N", 0.0, 0.0, 0.545], ["N", 0.1667, 0.3333, 0.545], ["N", 0.3333, 0.6667, 0.545], ["N", 0.3333, 0.1667, 0.545], ["N", 0.5, 0.5, 0.545], ["N", 0.6667, 0.8333, 0.545], ["N", 0.5, 0.0, 0.545], ["N", 0.6667, 0.3333, 0.545], ["N", 0.8333, 0.6667, 0.545], ["N", 0.8333, 0.1667, 0.545], ["Ga", 0.0, 0.5, 0.502], ["Ga", 0.1667, 0.8333, 0.502], ["Ga", 0.0, 0.0, 0.502], ["Ga", 0.1667, 0.3333, 0.502], ["Ga", 0.3333, 0.6667, 0.502], ["Ga", 0.3333, 0.1667, 0.502], ["Ga", 0.5, 0.5, 0.502], ["Ga", 0.6667, 0.8333, 0.502], ["Ga", 0.5, 0.0, 0.502], ["Ga", 0.6667, 0.3333, 0.502], ["Ga", 0.8333, 0.6667, 0.502], ["Ga", 0.8333, 0.1667, 0.502], ["N", 0.1667, 0.6667, 0.488], ["N", 0.3333, 1.0, 0.488], ["N", 0.1667, 0.1667, 0.488], ["N", 0.3333, 0.5, 0.488], ["N", 0.5, 0.8333, 0.488], ["N", 0.5, 0.3333, 0.488], ["N", 0.6667, 0.6667, 0.488], ["N", 0.8333, 1.0, 0.488], ["N", 0.6667, 0.1667, 0.488], ["N", 0.8333, 0.5, 0.488], ["N", 0.0, 0.8333, 0.488], ["N", 1.0, 0.3333, 0.488], ["Ga", 0.1667, 0.6667, 0.445], ["Ga", 0.3333, 1.0, 0.445], ["Ga", 0.1667, 0.1667, 0.445], ["Ga", 0.3333, 0.5, 0.445], ["Ga", 0.5, 0.8333, 0.445], ["Ga", 0.5, 0.3333, 0.445], ["Ga", 0.6667, 0.6667, 0.445], ["Ga", 0.8333, 1.0, 0.445], ["Ga", 0.6667, 0.1667, 0.445], ["Ga", 0.8333, 0.5, 0.445], ["Ga", 0.0, 0.8333, 0.445], ["Ga", 1.0, 0.3333, 0.445], ["N", 0.0, 0.5, 0.4309], ["N", 0.1667, 0.8333, 0.4309], ["N", 0.0, 0.0, 0.4309], ["N", 0.1667, 0.3333, 0.4309], ["N", 0.3333, 0.6667, 0.4309], ["N", 0.3333, 0.1667, 0.4309], ["N", 0.5, 0.5, 0.4309], ["N", 0.6667, 0.8333, 0.4309], ["N", 0.5, 0.0, 0.4309], ["N", 0.6667, 0.3333, 0.4309], ["N", 0.8333, 0.6667, 0.4309], ["N", 0.8333, 0.1667, 0.4309], ["Ga", 0.0, 0.5, 0.388], ["Ga", 0.1667, 0.8333, 0.388], ["Ga", 0.0, 0.0, 0.388], ["Ga", 0.1667, 0.3333, 0.388], ["Ga", 0.3333, 0.6667, 0.388], ["Ga", 0.3333, 0.1667, 0.388], ["Ga", 0.5, 0.5, 0.388], ["Ga", 0.6667, 0.8333, 0.388], ["Ga", 0.5, 0.0, 0.388], ["Ga", 0.6667, 0.3333, 0.388], ["Ga", 0.8333, 0.6667, 0.388], ["Ga", 0.8333, 0.1667, 0.388], ["N", 0.1667, 0.6667, 0.3739], ["N", 0.3333, 1.0, 0.3739], ["N", 0.1667, 0.1667, 0.3739], ["N", 0.3333, 0.5, 0.3739], ["N", 0.5, 0.8333, 0.3739], ["N", 0.5, 0.3333, 0.3739], ["N", 0.6667, 0.6667, 0.3739], ["N", 0.8333, 1.0, 0.3739], ["N", 0.6667, 0.1667, 0.3739], ["N", 0.8333, 0.5, 0.3739], ["N", 0.0, 0.8333, 0.3739], ["N", 1.0, 0.3333, 0.3739], ["H", 0.3333, 1.0, 0.3515], ["H", 0.1667, 0.1667, 0.3515], ["H", 0.3333, 0.5, 0.3515], ["H", 0.5, 0.8333, 0.3515], ["H", 0.6667, 0.6667, 0.3515], ["H", 0.6667, 0.1667, 0.3515], ["H", 0.8333, 0.5, 0.3515], ["H", 0.0, 0.8333, 0.3515], ["H", 1.0, 0.3333, 0.3515], ["Ga", 0.9979, 0.5003, 0.0011], ["Ga", 0.1641, 0.8323, 0.9983], ["Ga", 0.9974, 0.9975, 0.9992], ["Ga", 0.166, 0.3365, 1.0], ["Ga", 0.3331, 0.6686, 0.9994], ["Ga", 0.3345, 0.1698, 0.9994], ["Ga", 0.4984, 0.5005, 0.0014], ["Ga", 0.6654, 0.8323, 0.9999], ["Ga", 0.5015, 0.9979, 0.9993], ["Ga", 0.6639, 0.3331, 0.0019], ["Ga", 0.8335, 0.6666, 0.0006], ["Ga", 0.8347, 0.1689, 0.0019], ["N", 0.1658, 0.6684, 0.0138], ["N", 0.333, 0.9998, 0.0121], ["N", 0.1648, 0.1672, 0.0128], ["N", 0.3322, 0.5014, 0.0143], ["N", 0.4996, 0.8325, 0.0148], ["N", 0.499, 0.3347, 0.0151], ["N", 0.6673, 0.6665, 0.0144], ["N", 0.8325, 0.0003, 0.0144], ["N", 0.6658, 0.1666, 0.0139], ["N", 0.8311, 0.5, 0.015], ["N", 0.0005, 0.8329, 0.014], ["N", 0.0005, 0.3348, 0.0151], ["Ga", 0.167, 0.6674, 0.0566], ["Ga", 0.3331, 0.9996, 0.056], ["Ga", 0.1662, 0.1668, 0.0563], ["Ga", 0.333, 0.5005, 0.057], ["Ga", 0.5, 0.833, 0.057], ["Ga", 0.4997, 0.3336, 0.0574], ["Ga", 0.667, 0.6669, 0.057], ["Ga", 0.8332, 0.9995, 0.057], ["Ga", 0.6663, 0.1662, 0.057], ["Ga", 0.8332, 0.5004, 0.0574], ["Ga", 0.0004, 0.8333, 0.0568], ["Ga", 0.0005, 0.3337, 0.0575], ["N", 0.0, 0.5, 0.0711], ["N", 0.1667, 0.8333, 0.0711], ["N", 0.0, 0.0, 0.0711], ["N", 0.1667, 0.3333, 0.0711], ["N", 0.3333, 0.6667, 0.0711], ["N", 0.3333, 0.1667, 0.0711], ["N", 0.5, 0.5, 0.0711], ["N", 0.6667, 0.8333, 0.0711], ["N", 0.5, 0.0, 0.0711], ["N", 0.6667, 0.3333, 0.0711], ["N", 0.8333, 0.6667, 0.0711], ["N", 0.8333, 0.1667, 0.0711], ["Ga", 0.0, 0.5, 0.1141], ["Ga", 0.1667, 0.8333, 0.1141], ["Ga", 0.0, 0.0, 0.1141], ["Ga", 0.1667, 0.3333, 0.1141], ["Ga", 0.3333, 0.6667, 0.1141], ["Ga", 0.3333, 0.1667, 0.1141], ["Ga", 0.5, 0.5, 0.1141], ["Ga", 0.6667, 0.8333, 0.1141], ["Ga", 0.5, 0.0, 0.1141], ["Ga", 0.6667, 0.3333, 0.1141], ["Ga", 0.8333, 0.6667, 0.1141], ["Ga", 0.8333, 0.1667, 0.1141], ["N", 0.1667, 0.6667, 0.1281], ["N", 0.3333, 1.0, 0.1281], ["N", 0.1667, 0.1667, 0.1281], ["N", 0.3333, 0.5, 0.1281], ["N", 0.5, 0.8333, 0.1281], ["N", 0.5, 0.3333, 0.1281], ["N", 0.6667, 0.6667, 0.1281], ["N", 0.8333, 1.0, 0.1281], ["N", 0.6667, 0.1667, 0.1281], ["N", 0.8333, 0.5, 0.1281], ["N", 0.0, 0.8333, 0.1281], ["N", 1.0, 0.3333, 0.1281], ["Ga", 0.1667, 0.6667, 0.1711], ["Ga", 0.3333, 1.0, 0.1711], ["Ga", 0.1667, 0.1667, 0.1711], ["Ga", 0.3333, 0.5, 0.1711], ["Ga", 0.5, 0.8333, 0.1711], ["Ga", 0.5, 0.3333, 0.1711], ["Ga", 0.6667, 0.6667, 0.1711], ["Ga", 0.8333, 1.0, 0.1711], ["Ga", 0.6667, 0.1667, 0.1711], ["Ga", 0.8333, 0.5, 0.1711], ["Ga", 0.0, 0.8333, 0.1711], ["Ga", 1.0, 0.3333, 0.1711], ["N", 0.0, 0.5, 0.1851], ["N", 0.1667, 0.8333, 0.1851], ["N", 0.0, 0.0, 0.1851], ["N", 0.1667, 0.3333, 0.1851], ["N", 0.3333, 0.6667, 0.1851], ["N", 0.3333, 0.1667, 0.1851], ["N", 0.5, 0.5, 0.1851], ["N", 0.6667, 0.8333, 0.1851], ["N", 0.5, 0.0, 0.1851], ["N", 0.6667, 0.3333, 0.1851], ["N", 0.8333, 0.6667, 0.1851], ["N", 0.8333, 0.1667, 0.1851], ["Ga", 0.0, 0.5, 0.2281], ["Ga", 0.1667, 0.8333, 0.2281], ["Ga", 0.0, 0.0, 0.2281], ["Ga", 0.1667, 0.3333, 0.2281], ["Ga", 0.3333, 0.6667, 0.2281], ["Ga", 0.3333, 0.1667, 0.2281], ["Ga", 0.5, 0.5, 0.2281], ["Ga", 0.6667, 0.8333, 0.2281], ["Ga", 0.5, 0.0, 0.2281], ["Ga", 0.6667, 0.3333, 0.2281], ["Ga", 0.8333, 0.6667, 0.2281], ["Ga", 0.8333, 0.1667, 0.2281], ["N", 0.1667, 0.6667, 0.2422], ["N", 0.3333, 1.0, 0.2422], ["N", 0.1667, 0.1667, 0.2422], ["N", 0.3333, 0.5, 0.2422], ["N", 0.5, 0.8333, 0.2422], ["N", 0.5, 0.3333, 0.2422], ["N", 0.6667, 0.6667, 0.2422], ["N", 0.8333, 1.0, 0.2422], ["N", 0.6667, 0.1667, 0.2422], ["N", 0.8333, 0.5, 0.2422], ["N", 0.0, 0.8333, 0.2422], ["N", 1.0, 0.3333, 0.2422], ["H", 0.3333, 1.0, 0.2646], ["H", 0.1667, 0.1667, 0.2646], ["H", 0.3333, 0.5, 0.2646], ["H", 0.5, 0.8333, 0.2646], ["H", 0.6667, 0.6667, 0.2646], ["H", 0.6667, 0.1667, 0.2646], ["H", 0.8333, 0.5, 0.2646], ["H", 0.0, 0.8333, 0.2646], ["H", 1.0, 0.3333, 0.2646], ["O", 0.5382, 0.4859, 0.656], ["O", 0.4433, 0.7737, 0.7143], ["O", 0.9673, 0.1545, 0.7023], ["Ti", 0.3649, 0.71, 0.7496], ["O", 0.4498, 0.197, 0.9042], ["N", 0.9725, 0.4831, 0.96], ["Ti", 0.2122, 0.3268, 0.7701], ["Ti", 0.9996, 0.3632, 0.9389], ["O", 0.2915, 0.9851, 0.7462], ["Ti", 0.8251, 0.1158, 0.7329], ["O", 0.0178, 0.7135, 0.7036], ["N", 0.9695, 0.9651, 0.9582], ["Ti", 0.8448, 0.0185, 0.9413], ["Ti", 0.0451, 0.8703, 0.6817], ["N", 0.335, 0.6826, 0.9578], ["O", 0.6972, 0.0017, 0.7029], ["O", 0.4956, 0.1143, 0.8031], ["Ti", 0.6404, 0.6626, 0.937], ["Ti", 0.5125, 0.8303, 0.6769], ["Ti", 0.2021, 0.7016, 0.9332], ["N", 0.6359, 0.289, 0.6547], ["O", 0.8101, 0.7931, 0.9118], ["O", 0.0509, 0.512, 0.8512], ["Ti", 0.3018, 0.3234, 0.8371], ["O", 0.1976, 0.8244, 0.7989], ["Ti", 0.7554, 0.8768, 0.8831], ["O", 0.5222, 0.9792, 0.9597], ["N", 0.6673, 0.8263, 0.9583], ["O", 0.3799, 0.6973, 0.6559], ["O", 0.3407, 0.3709, 0.9153], ["O", 0.6917, 0.9577, 0.9093], ["Ti", 0.7925, 0.4802, 0.9398], ["O", 0.2451, 0.1675, 0.863], ["Ti", 0.6971, 0.3078, 0.7358], ["O", 0.8718, 0.6768, 0.6563], ["O", 0.1023, 0.4891, 0.7971], ["O", 0.9172, 0.9929, 0.8639], ["O", 0.035, 0.2949, 0.7571], ["O", 0.8239, 0.1665, 0.6557], ["O", 0.7177, 0.3387, 0.8105], ["O", 0.1718, 0.0401, 0.7002], ["O", 0.5664, 0.9505, 0.8279], ["O", 0.4965, 0.6597, 0.9165], ["O", 0.3591, 0.206, 0.9604], ["Ti", 0.5292, 0.5618, 0.7776], ["Ti", 0.5049, 0.8451, 0.9359], ["Ti", 0.8436, 0.9829, 0.6806], ["O", 0.8615, 0.2138, 0.8308], ["O", 0.8285, 0.9809, 0.7546], ["O", 0.9545, 0.6269, 0.8087], ["Ti", 0.8909, 0.5646, 0.6825], ["O", 0.4222, 0.8397, 0.7754], ["Ti", 0.0717, 0.113, 0.8843], ["O", 0.3395, 0.9759, 0.8492], ["O", 0.8638, 0.1763, 0.9609], ["O", 0.1641, 0.3736, 0.9597], ["O", 0.3141, 0.7243, 0.8319], ["O", 0.4647, 0.2986, 0.8384], ["O", 0.8273, 0.6533, 0.959], ["O", 0.0772, 0.4506, 0.7116], ["Ti", 0.394, 0.923, 0.8151], ["Ti", 0.0397, 0.3383, 0.8326], ["O", 0.7125, 0.4641, 0.7026], ["O", 0.1376, 0.3118, 0.6589], ["Ti", 0.8323, 0.8246, 0.7427], ["O", 0.3225, 0.1972, 0.6528], ["O", 0.3727, 0.3042, 0.7031], ["O", 0.6749, 0.8496, 0.6568], ["O", 0.2373, 0.2021, 0.7519], ["Ti", 0.787, 0.5188, 0.8232], ["O", 0.7176, 0.1725, 0.7539], ["Ti", 0.5325, 0.301, 0.7976], ["O", 0.3907, 0.3687, 0.7944], ["Ti", 0.6564, 0.1624, 0.6771], ["O", 0.1141, 0.2944, 0.8627], ["N", 0.864, 0.8576, 0.703], ["O", 0.6587, 0.3428, 0.9609], ["O", 0.873, 0.453, 0.7496], ["N", 0.9715, 0.475, 0.6593], ["O", 0.1394, 0.815, 0.9567], ["Ti", 0.9485, 0.5288, 0.8833], ["O", 0.9983, 0.0031, 0.6558], ["O", 0.1623, 0.5136, 0.9157], ["O", 0.6479, 0.5214, 0.8019], ["O", 0.6084, 0.1795, 0.8602], ["O", 0.9795, 0.1492, 0.9143], ["Ti", 0.0023, 0.8485, 0.9334], ["O", 0.4932, 0.5103, 0.9604], ["Ti", 0.0393, 0.4657, 0.7497], ["Ti", 0.9901, 0.3368, 0.6799], ["O", 0.8645, 0.3875, 0.9102], ["O", 0.3715, 0.5078, 0.8456], ["O", 0.3423, 0.5241, 0.7591], ["O", 0.1591, 0.867, 0.6547], ["O", 0.5354, 0.1848, 0.7064], ["Ti", 0.1247, 0.6358, 0.8174], ["O", 0.6561, 0.6656, 0.7503], ["O", 0.6185, 0.7567, 0.8598], ["O", 0.0926, 0.9779, 0.906], ["O", 0.347, 0.8173, 0.9121], ["N", 0.5303, 0.2932, 0.756], ["Ti", 0.2106, 0.1993, 0.68], ["O", 0.0163, 0.6707, 0.9092], ["O", 0.1737, 0.6679, 0.7501], ["O", 0.8083, 0.2764, 0.7035], ["O", 0.6543, 0.4934, 0.9192], ["O", 0.5185, 0.9877, 0.6577], ["O", 0.5333, 0.6924, 0.8006], ["Ti", 0.4192, 0.149, 0.8657], ["Ti", 0.5491, 0.3654, 0.6798], ["Ti", 0.3718, 0.1696, 0.7324], ["O", 0.9863, 0.8241, 0.7585], ["Ti", 0.3164, 0.5025, 0.933], ["O", 0.8125, 0.5361, 0.8631], ["Ti", 0.6671, 0.1473, 0.8277], ["Ti", 0.4649, 0.3202, 0.9321], ["O", 0.1489, 0.2769, 0.8097], ["Ti", 0.4661, 0.6931, 0.8366], ["Ti", 0.1503, 0.8269, 0.7599]]}, "definitions": "The barrier for holes is the channel's valence edge less the insulator's, and that for electrons is the insulator's conduction edge less the channel's. By our own rule, the glass's valence edge passes over one filled level for every 20 anions, which in oxides usually puts it 0.2 to 0.7 eV under the highest, and with nitrogen can put it further. Its conduction edge passes over up to as many empty levels that are spread over fewer than ten atoms.", "run_times": ["r²SCAN and HSE06 on the channel's crystal (4 atoms): 11 s on 16 vCPUs (Intel Xeon).", "melt, quench and vibrations of the glass with PET-MAD, 6 runs (105 atoms): 2,280 to 2,873 s each on 4 vCPUs (AMD EPYC).", "r²SCAN relaxation of the glass in the DFT code, 6 runs (105 atoms): 161 to 489 s each on 16 vCPUs (AMD EPYC).", "levels of the glass in the DFT code, once with HSE06 and twice with dielectric-dependent PBE0, 6 runs (105 atoms): 326 to 529 s each on 16 vCPUs (AMD EPYC, Intel Xeon).", "melt and quench of the insulator on the channel with PET-MAD, 10 runs (287 atoms): 618 to 3,534 s each on 16 vCPUs (AMD EPYC, Intel Xeon).", "r²SCAN relaxation of the stack in the DFT code, 10 runs (377 atoms): 411 to 953 s each on 16 vCPUs (AMD EPYC, Intel Xeon)."]}